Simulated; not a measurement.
{"material": "amorphous SiO₂/largely crystalline HfO₂ with an oxide layer of 75% Sr and 25% Mg", "family": "dipole layers between amorphous silica and largely crystalline hafnia", "design": {"dopant": "Mg", "codopant": "Sr", "share": 75}, "added_cations_1e14_per_cm2": {"Mg": 1.81, "Sr": 5.44}, "method": "Learned potentials made this structure. NEP89 quenched the two films, and PET-MAD relaxed them, and then, with every mass set to 25 u, melted the middle of the stack at 5000 K, held it at 3200 K for 4.5 ps, cooled it to 1400 K in 9 ps and then to 100 K, and relaxed it. r²SCAN at 500 eV (PAW, Γ point, dipole correction) then relaxed it for up to 12 steps, towards 0.12 eV/Å. Atoms tagged 0 stayed where the potentials put them, and those tagged 2 moved as one body. The undoped stacks' and crystalline oxides' values were calculated beforehand in the DFT code, with the same PAW files. A threshold shift is the vacuum step of a blank, which is the same stack with a layer of HfO₂, less this stack's.", "check_against_measurements": "This method missed its check: for six elements, differences between mean shifts were 0.32 V off, where 0.25 was allowed and predicting no change gives 0.44. That supports a large change's direction, and not its size. The other quantities are unchecked. Measured with Sr alone, in other stacks: the most negative of five caps of unknown dose (Kirsch et al., Applied Physics Letters, 2008), whose shifts were 0.25 to 0.6 V in size (Sivasubramani et al., VLSI Symposium 2007).", "limits": "There is no silicon channel, gate metal or fixed charge, and the layer was put at the interface by hand. The potentials have no explicit long-range electrostatics. PET-MAD's energies favour large dipoles more than r²SCAN's do, so it probably exaggerates differences between layers. The slab's free faces can set its gap. The melt's height is fixed by an assumed volume for each oxide, which the added thickness mostly repeats.", "note": "This is one small glass. Its step scatters from glass to glass by 0.6 to 1.2 V, depending on the layer, so only the mean of many is a prediction. A state's shares are as the DFT code divides it among the atoms, and another division would give other shares.", "zero_of_the_shifts": "The blank only adds HfO₂ to HfO₂, which should shift nothing, yet its vacuum step lies 0.26 ± 0.05 V from that of the stack with no layer, for an unknown cause. So the zero of these shifts is unsure by about that much, and those from the blank were mostly more negative than the measured ones.", "threshold_shift_of_all_cells_V": {"mean": -1.016, "standard_error": 0.078, "cells": 127, "mean_from_the_stack_with_no_layer": -0.744}, "r2SCAN": {"vacuum_step_hafnia_less_silica_eV": -1.048, "slab_gap_eV": 3.785, "highest_filled_state_shares": {"O": 0.94, "Si": 0.01, "Hf": 0.04, "Sr": 0.01, "Mg": 0.0}, "lowest_empty_state_shares": {"O": 0.4, "Si": 0.0, "Hf": 0.6, "Sr": 0.0, "Mg": 0.0}, "threshold_shift_V": -0.774, "largest_force_left_eV_per_angstrom": 0.042, "dopants": {"Mg": {"effective_coordination_number": 3.42, "oxygen_bond_angstrom": 1.96, "share_of_its_oxygens_on_Si": 0.75, "share_of_its_oxygens_on_Hf": 0.25}, "Sr": {"effective_coordination_number": 5.32, "oxygen_bond_angstrom": 2.568, "share_of_its_oxygens_on_Si": 0.58, "share_of_its_oxygens_on_Hf": 0.46}}, "Si_O_Si_bridges": 42, "oxygens_on_one_Si": 12, "O_O_bonds": 0}, "structure_from_the_learned_potentials": {"cell_angstrom": [10.5, 10.5, 29.0], "elements": "O O Si O O O O O O Si Si Si Si O O Si O Si O O O Si Si O O Si O O Si O O O O Si O Si Si O O Si O O O O O O O O Si O O O Si O O O O Si Si Si Si O Si Si O O O O O Si O O Hf O O Hf O Hf Hf O O O Hf Hf O O Hf O Hf O Hf O O O Hf O Hf O O O O O Hf O O O O O O O O O O O O O O O O Hf O O Hf Hf O O O Hf O O Hf Hf O O O Hf O O Hf Hf O Hf Hf Hf Sr O O Mg Sr O O O Sr Sr Sr O Sr O O Mg", "tags": "1100100101001000111011101110101010011110011010010110010101100001001110102121212121212111222222121111122122221112111121111112112222112222122121221111111111111111", "positions_angstrom": [[4.943, 5.001, 10.827], [4.269, 8.598, 10.101], [0.344, 5.976, 6.4], [9.718, 9.804, 5.588], [5.687, 2.522, 10.765], [4.152, 6.838, 8.086], [7.251, 0.693, 5.472], [2.867, 2.632, 12.456], [0.529, 8.757, 7.707], [8.395, 9.431, 10.772], [0.458, 9.596, 9.079], [3.5, 6.407, 6.659], [4.695, 6.16, 15.011], [6.832, 5.11, 6.95], [0.654, 3.058, 8.131], [5.507, 4.121, 6.818], [7.122, 10.147, 9.986], [7.394, 7.715, 15.146], [7.925, 5.724, 9.349], [6.113, 8.684, 8.092], [1.057, 2.108, 10.697], [4.814, 3.621, 9.905], [8.187, 6.284, 10.858], [4.323, 5.068, 6.203], [6.77, 9.016, 14.453], [3.345, 1.083, 12.742], [3.524, 7.078, 15.649], [5.189, 3.599, 8.326], [0.137, 2.05, 9.346], [5.562, 2.706, 5.946], [7.18, 5.582, 11.913], [8.28, 10.356, 7.676], [8.475, 6.915, 14.31], [6.818, 10.139, 8.359], [4.544, 0.043, 5.556], [2.16, 3.197, 11.106], [6.023, 2.311, 12.356], [3.41, 0.204, 11.35], [8.917, 10.179, 12.082], [5.759, 1.071, 6.109], [3.595, 9.379, 7.707], [2.868, 8.336, 12.344], [3.242, 3.287, 9.92], [9.48, 6.137, 7.329], [4.969, 1.289, 13.118], [8.721, 3.647, 7.68], [3.735, 7.748, 5.697], [9.6, 9.108, 9.774], [0.486, 8.895, 6.073], [9.154, 2.068, 9.868], [9.698, 6.005, 11.392], [1.92, 6.02, 6.877], [4.563, 8.34, 8.511], [1.405, 4.593, 11.342], [1.916, 9.595, 5.628], [5.049, 6.318, 13.315], [0.292, 7.362, 5.503], [2.94, 9.158, 10.999], [5.663, 5.187, 12.283], [8.717, 0.44, 6.204], [3.476, 9.358, 6.078], [0.119, 4.393, 5.921], [10.071, 3.192, 6.915], [0.068, 4.834, 12.266], [9.642, 1.796, 6.203], [0.574, 0.648, 8.703], [1.632, 9.118, 10.078], [2.609, 0.399, 13.922], [7.458, 1.83, 12.783], [8.234, 5.179, 7.817], [7.815, 7.889, 11.1], [5.866, 0.78, 7.706], [6.672, 5.908, 22.001], [8.38, 0.273, 17.684], [4.923, 7.021, 21.71], [6.586, 6.969, 17.953], [6.67, 4.535, 23.473], [4.895, 4.519, 19.465], [1.424, 3.244, 23.101], [6.833, 8.426, 19.354], [3.173, 4.535, 23.472], [9.898, 2.104, 15.887], [8.423, 8.494, 23.097], [2.975, 1.69, 18.138], [1.425, 9.75, 21.514], [3.162, 8.418, 19.547], [8.32, 4.504, 19.304], [10.201, 0.358, 19.828], [3.171, 5.908, 21.998], [3.172, 9.785, 23.473], [10.173, 0.661, 21.997], [10.172, 4.538, 23.474], [3.173, 2.094, 23.528], [6.673, 7.344, 23.526], [1.374, 9.446, 19.3], [1.424, 4.499, 21.517], [3.268, 7.014, 18.0], [3.37, 3.227, 19.383], [4.953, 5.725, 17.884], [0.058, 8.801, 15.368], [2.147, 5.347, 17.698], [8.421, 4.499, 21.518], [8.423, 3.244, 23.1], [6.718, 0.439, 19.85], [10.173, 2.096, 23.525], [3.172, 7.344, 23.523], [4.923, 1.773, 21.71], [10.173, 7.347, 23.525], [7.971, 8.039, 16.687], [8.734, 2.723, 18.509], [8.004, 5.538, 17.685], [8.421, 9.749, 21.513], [1.09, 2.795, 18.357], [4.907, 8.328, 17.738], [4.903, 0.717, 18.028], [3.092, 0.375, 19.846], [8.422, 7.024, 21.709], [3.186, 5.789, 19.909], [6.661, 5.755, 19.885], [10.15, 1.53, 17.684], [6.166, 6.654, 15.655], [6.593, 2.128, 16.11], [10.134, 7.605, 16.857], [6.672, 0.658, 22.0], [1.456, 0.268, 17.717], [6.383, 3.279, 19.081], [10.172, 9.787, 23.467], [1.424, 8.494, 23.097], [4.922, 9.746, 21.516], [1.424, 1.776, 21.71], [8.454, 9.658, 19.421], [1.548, 4.486, 19.332], [4.924, 4.497, 21.515], [6.673, 2.094, 23.526], [6.673, 9.785, 23.472], [4.923, 8.492, 23.099], [3.307, 2.328, 16.351], [8.422, 1.775, 21.709], [3.172, 0.658, 22.001], [6.807, 1.649, 18.01], [1.422, 7.024, 21.708], [4.91, 9.629, 19.339], [10.172, 5.91, 22.001], [4.924, 3.243, 23.099], [2.4, 9.412, 15.613], [5.716, 3.767, 13.078], [10.439, 5.826, 16.321], [9.091, 1.884, 11.754], [1.86, 4.412, 15.515], [1.575, 8.091, 17.616], [4.351, 4.63, 15.216], [9.957, 8.428, 18.893], [8.888, 4.566, 15.038], [5.487, 8.757, 12.468], [8.193, 0.536, 14.815], [9.701, 3.538, 12.61], [0.039, 7.884, 13.151], [10.183, 5.272, 19.764], [0.531, 5.53, 13.629], [4.91, 2.798, 15.366]]}, "structure_after_r2SCAN": {"cell_angstrom": [10.5, 10.5, 29.0], "elements": "O O Si O O O O O O Si Si Si Si O O Si O Si O O O Si Si O O Si O O Si O O O O Si O Si Si O O Si O O O O O O O O Si O O O Si O O O O Si Si Si Si O Si Si O O O O O Si O O Hf O O Hf O Hf Hf O O O Hf Hf O O Hf O Hf O Hf O O O Hf O Hf O O O O O Hf O O O O O O O O O O O O O O O O Hf O O Hf Hf O O O Hf O O Hf Hf O O O Hf O O Hf Hf O Hf Hf Hf Sr O O Mg Sr O O O Sr Sr Sr O Sr O O Mg", "tags": "1100100101001000111011101110101010011110011010010110010101100001001110102121212121212111222222121111122122221112111121111112112222112222122121221111111111111111", "positions_angstrom": [[4.883, 4.987, 10.754], [4.248, 8.661, 10.087], [0.344, 5.976, 6.4], [9.718, 9.804, 5.588], [5.512, 2.474, 10.716], [4.152, 6.838, 8.086], [7.251, 0.693, 5.472], [2.871, 2.878, 12.283], [0.529, 8.757, 7.707], [8.389, 9.462, 10.735], [0.458, 9.596, 9.079], [3.5, 6.407, 6.659], [4.759, 6.272, 14.81], [6.832, 5.11, 6.95], [0.654, 3.058, 8.131], [5.507, 4.121, 6.818], [7.107, 10.193, 9.98], [7.494, 7.797, 14.882], [7.876, 5.764, 9.3], [6.113, 8.684, 8.092], [1.008, 2.146, 10.682], [4.714, 3.615, 9.85], [8.139, 6.351, 10.79], [4.323, 5.068, 6.203], [6.849, 9.123, 14.265], [3.17, 1.279, 12.59], [3.666, 7.293, 15.402], [5.189, 3.599, 8.326], [0.109, 2.044, 9.325], [5.562, 2.706, 5.946], [7.162, 5.576, 11.806], [8.28, 10.356, 7.676], [8.538, 7.011, 13.996], [6.818, 10.139, 8.359], [4.544, 0.043, 5.556], [2.074, 3.32, 10.939], [5.902, 2.289, 12.286], [3.366, 0.392, 11.199], [8.951, 10.195, 12.031], [5.759, 1.071, 6.109], [3.595, 9.379, 7.707], [2.973, 8.595, 12.396], [3.133, 3.367, 9.735], [9.48, 6.137, 7.329], [4.776, 1.398, 13.123], [8.721, 3.647, 7.68], [3.735, 7.748, 5.697], [9.585, 9.096, 9.742], [0.486, 8.895, 6.073], [9.107, 2.039, 9.776], [9.664, 6.132, 11.266], [1.92, 6.02, 6.877], [4.563, 8.34, 8.511], [1.255, 4.682, 11.061], [1.916, 9.595, 5.628], [5.043, 6.389, 13.118], [0.292, 7.362, 5.503], [2.955, 9.313, 10.982], [5.648, 5.199, 12.17], [8.717, 0.44, 6.204], [3.476, 9.358, 6.078], [0.119, 4.393, 5.921], [10.071, 3.192, 6.915], [-0.003, 4.918, 12.092], [9.642, 1.796, 6.203], [0.574, 0.648, 8.703], [1.596, 9.129, 10.138], [2.153, 0.685, 13.596], [7.321, 1.713, 12.618], [8.234, 5.179, 7.817], [7.736, 7.94, 11.02], [5.866, 0.78, 7.706], [6.822, 6.043, 21.64], [8.529, 0.408, 17.309], [5.073, 7.156, 21.349], [6.718, 7.081, 17.67], [6.821, 4.67, 23.112], [5.036, 4.644, 19.114], [1.575, 3.379, 22.74], [6.994, 8.569, 19.04], [3.324, 4.67, 23.111], [10.047, 2.279, 15.565], [8.573, 8.629, 22.736], [3.123, 1.801, 17.77], [1.576, 9.884, 21.153], [3.306, 8.568, 19.198], [8.464, 4.62, 18.961], [10.348, 0.508, 19.465], [3.322, 6.043, 21.637], [3.322, 9.92, 23.112], [10.323, 0.796, 21.636], [10.323, 4.672, 23.112], [3.323, 2.229, 23.166], [6.823, 7.479, 23.165], [1.524, 9.589, 18.953], [1.574, 4.634, 21.156], [3.402, 7.166, 17.65], [3.52, 3.37, 18.967], [5.077, 5.857, 17.551], [0.111, 8.946, 15.084], [2.262, 5.515, 17.336], [8.571, 4.634, 21.157], [8.573, 3.379, 22.739], [6.88, 0.587, 19.496], [10.323, 2.231, 23.164], [3.322, 7.478, 23.162], [5.073, 1.908, 21.349], [10.323, 7.482, 23.164], [8.114, 8.114, 16.405], [8.888, 2.848, 18.176], [8.093, 5.596, 17.324], [8.571, 9.884, 21.152], [1.25, 2.962, 17.938], [5.085, 8.454, 17.429], [5.066, 0.853, 17.683], [3.234, 0.519, 19.484], [8.572, 7.158, 21.348], [3.327, 5.922, 19.551], [6.809, 5.9, 19.529], [10.309, 1.671, 17.346], [6.276, 6.726, 15.378], [6.751, 2.355, 15.801], [10.277, 7.726, 16.579], [6.823, 0.793, 21.639], [1.588, 0.405, 17.363], [6.537, 3.413, 18.762], [10.322, 9.922, 23.105], [1.574, 8.629, 22.736], [5.073, 9.881, 21.155], [1.574, 1.91, 21.349], [8.597, 9.805, 19.069], [1.698, 4.633, 18.956], [5.074, 4.632, 21.154], [6.824, 2.229, 23.165], [6.824, 9.92, 23.111], [5.074, 8.627, 22.738], [3.431, 2.33, 15.954], [8.573, 1.91, 21.348], [3.323, 0.793, 21.64], [6.964, 1.804, 17.667], [1.573, 7.159, 21.347], [5.07, 9.77, 18.988], [10.322, 6.044, 21.64], [5.074, 3.378, 22.738], [2.474, 9.579, 15.204], [5.734, 3.783, 12.989], [10.511, 5.944, 16.048], [8.982, 1.966, 11.654], [1.847, 4.354, 15.247], [1.709, 8.254, 17.269], [4.357, 4.763, 15.039], [10.1, 8.554, 18.592], [8.847, 4.646, 14.929], [5.553, 8.844, 12.337], [8.404, 0.527, 14.592], [9.565, 3.663, 12.428], [0.122, 7.959, 12.91], [10.326, 5.402, 19.4], [0.59, 5.571, 13.413], [5.025, 2.943, 15.042]]}, "run_times": ["melt and quench of 2 cells with the learned potential PET-MAD, 64 runs (160 atoms): 2,063 to 6,401 s each on 4 vCPUs (AMD EPYC, Intel Xeon).", "r²SCAN relaxation, 127 runs (160 atoms): 87 to 799 s each on 16 vCPUs (AMD EPYC, Intel Xeon).", "HSE06 single point, 4 runs (160 atoms): 402 to 529 s each on 16 vCPUs (AMD EPYC)."]}